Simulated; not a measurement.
{"formula": "AgRhSnS3", "space_group": "Cmcm", "property": "plasma frequency and Fermi velocity", "method": {"name": "r²SCAN", "program": "The DFT code and BoltzTraP2 26.3.1", "known_error": "In our tests on 28 metals, its plasma frequencies missed the measured ones by 13% in the median and were mostly too high, most of all in the magnets Fe and FeSn, at 1.7 and 2.6 times the measured."}, "notes": ["BoltzTraP2 interpolated the bands from 392 irreducible k-points. The sums over the Fermi surface are at 300 K, without spin–orbit coupling. The plasma frequency is Drude's, unscreened. All electrons are taken to have one mean free path λ, which isn't calculated. Correlations that make electrons heavier are left out.", "The remaining notes are on the crystal's structure and ground state.", "r²SCAN puts Cu's and Ag's filled d levels too high, so such a compound's gap is typically 0.6 to 1.1 eV too narrow, and can close."], "caution": "Some of these results are doubtful; see the notes after them.", "values": {"plasma_frequency_eV": 0.85, "rms_fermi_velocity_1e5_m_per_s": 1.95, "resistivity_times_mean_free_path_1e-16_ohm_m2": 157, "lowest_plasma_frequency_eV": 0.73, "highest_plasma_frequency_eV": 0.95, "resistivity_times_mean_free_path_along_best_axis_1e-16_ohm_m2": 147, "resistivity_times_mean_free_path_along_worst_axis_1e-16_ohm_m2": 170}, "structure": {"cell": {"a": 3.597, "b": 15.237, "c": 9.158}, "sites": [["Ag", "4c", 0, 0.3072, 0.25], ["Rh", "4a", 0, 0, 0], ["Sn", "4c", 0, 0.6631, 0.25], ["S", "4c", 0, 0.0427, 0.25], ["S", "8f", 0, 0.3975, 0.0247]], "relaxed_in": "r²SCAN", "starting_structure": "a calculated one from the Open Quantum Materials Database"}, "ground_state": {"method": "r²SCAN", "program": "dft", "energy_above_hull_meV_per_atom": 108, "magnetic_order": "none"}, "notes_on_the_results": {"notes": ["The plasma frequency is 0.95 eV along c, 0.85 along a and 0.73 along b, with a root mean square of 0.85. On their own k-mesh, these sums have 0.15 states per eV and atom at the Fermi level.", "The resistivity times λ is 147 × 10⁻¹⁶ Ω m² along a, 154 along c and 170 along b, with a harmonic mean of 157.", "In this method it has few carriers, whose number rests on a slight overlap of the bands, so these figures are only rough."]}, "run_times": {"this_property": ["r²SCAN single point with band energies, 5 runs (12 atoms, 270 k-points): from 14 s (bands at 72 k-points) to 26 s (bands at 320 k-points) on 16 vCPUs (AMD EPYC), summing to 98 s.", "BoltzTraP2, band interpolation and Boltzmann transport, 3 runs (12 atoms, 4 bands): from 2 s (72 irreducible k-points) to 2 s (392 irreducible k-points) on 4 vCPUs (AMD EPYC), summing to 6 s.", "Together these used 27 vCPU-minutes."]}}